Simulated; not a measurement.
{"formula": "Ca2FeSi2", "space_group": "C2/m", "property": "relaxed structure and formation energy", "method": {"name": "r²SCAN", "program": "dft", "known_error": "On magnetic metals in our tests, it missed measured formation enthalpies by 0.08 eV per atom and volumes by 2% on average. Its competing phases and elements may have used any of our builds. Put on one zero, their energies agreed within 0.13 meV per atom in nine of ten, but about one magnetic run in fifty ended in another state."}, "notes": ["A learned potential took the relaxation's first steps, and DFT finished it. No distortion of lower symmetry was looked for, except any that an order of spins or orbitals brings, so the crystal may be unstable against one.", "The hull is built from a list of measured and predicted phases of these elements, in the same method. Most of those were relaxed by a learned potential and then loosely by DFT, which in a few left the potential's cell as it was.", "In our tests the cohesive energies of 22 transition metals missed by 0.4 eV per atom on average, and a compound carries its elements' errors in proportion.", "A label such as Ca1 counts that element's sites, in the structure's order.", "The formation energy is relative to fcc Ca, ferromagnetic bcc Fe and diamond Si.", "Our list of phases has no other structure of this formula, so none was compared.", "r²SCAN puts the magnetic metals Cr, Fe and Co too low in energy beside many of their compounds, so one that has been made can seem unstable, most of all where that element is among its competing phases. In our tests, the formation energies of CoSb, Co₂P, Zr₂Co, HfCo₂, FeGe, FeSi and Cr₃Si lay about 0.1 to 0.2 eV per atom above measured ones, but those of Pt's alloys with Cr or Fe (CrPt₃, FePt, FePt₃ and Fe₃Pt) lay about as far below.", "A non-collinear magnetic order, of which none was calculated, may be lower.", "r²SCAN can give a metal moments that are too large, or that the real one lacks, and can choose the wrong order."], "caution": "Some of these results are doubtful; see the notes after them.", "values": {"formation_energy_eV_per_atom": -0.399, "energy_above_hull_meV_per_atom": 94, "cohesive_energy_eV_per_atom": 4.03, "band_gap_eV": 0.0, "states_at_fermi_level_per_eV_per_atom": 0.24, "unenhanced_sommerfeld_coefficient_mJ_per_K2_per_mol_of_atoms": 0.56, "density_g_per_cm3": 3.09, "volume_Å3_per_atom": 20.65, "magnetic_order": "antiferromagnetic", "kind_of_order_is_decided_in_this_method": true, "net_moment_μB_per_formula_unit": 0.0, "dimensions_of_bonding": 3, "is_polar": false, "nearest_neighbours_Å": {"Fe–Si": 2.45, "Si–Si": 2.49, "Ca–Si": 2.95}, "neighbours": {"Ca1": "7 Si at 3.04 to 3.34 Å, 4 Fe (1 at 3.08, 2 at 3.10 and 1 at 3.18 Å) and 4 Ca (1 at 3.54, 2 at 3.65 and 1 at 3.73 Å)", "Ca2": "6 Si at 2.95 to 3.26 Å, 2 Fe at 3.35 Å and 6 Ca at 3.49 to 3.75 Å", "Fe": "4 Si (3 at 2.45 and 1 at 2.51 Å), 6 Ca at 3.08 to 3.35 Å and 2 Fe at 3.25 Å", "Si1": "3 Fe at 2.45 Å, 1 Si at 2.87 Å and 6 Ca at 2.95 to 3.34 Å", "Si2": "1 Si at 2.49 Å, 1 Fe at 2.51 Å (Si–Si–Fe 123°) and 7 Ca at 3.01 to 3.26 Å"}, "lowest_mixture_of_other_formulas": [{"formula": "CaSi", "space_group": "Cmcm", "share_of_atoms": 0.646, "formation_energy_eV_per_atom": -0.609, "structure_is_from": "the Materials Project"}, {"formula": "Fe13Si2", "space_group": "C2/m", "share_of_atoms": 0.231, "formation_energy_eV_per_atom": -0.133, "structure_is_by_analogy": true}, {"formula": "Ca5Si3", "space_group": "I4/mcm", "share_of_atoms": 0.123, "formation_energy_eV_per_atom": -0.564, "structure_is_from": "the Materials Project"}], "energy_above_that_mixture_meV_per_atom": 94}, "structure": {"cell": {"a": 10.702, "b": 4.313, "c": 10.295, "beta": 119.62}, "sites": [["Ca", "4i", 0.0038, 0, 0.1737], ["Ca", "4i", 0.1874, 0, 0.6056], ["Fe", "4i", 0.2774, 0, 0.1292], ["Si", "4i", 0.3467, 0, 0.9357], ["Si", "4i", 0.5017, 0, 0.3801]], "relaxed_in": "r²SCAN", "before_relaxation": {"source": "a calculated one from the Alexandria database", "space_group": "C2/m", "cell": {"a": 10.959, "b": 4.205, "c": 10.21, "beta": 120.78}, "sites": [["Ca", "4i", 0.0083, 0, 0.1723], ["Ca", "4i", 0.1866, 0, 0.6023], ["Fe", "4i", 0.2764, 0, 0.1196], ["Si", "4i", 0.33, 0, 0.9312], ["Si", "4i", 0.491, 0, 0.3711]]}}, "notes_on_the_results": {"notes": ["The states at the Fermi level are averaged over about 0.1 eV. Its bands overlap so little that this average may be what gives it most of them, so they and the Sommerfeld coefficient are only rough.", "In its magnetic order, a distortion strains the crystal by up to 0.4% and shifts atoms by up to 0.02 Å, which is averaged out in the structure that is given.", "It has no gap, as the valence and conduction bands overlap, by at least 0.16 eV."]}, "run_times": {"relaxation_and_ground_state": ["The learned potential PET-OMat, first guess at the structure, which DFT may not use (10 atoms): 9 s on 4 vCPUs (AMD EPYC).", "r²SCAN single point, 2 runs (10 atoms): 17 s (72 k-points, spin-polarised) and 17 s (160 k-points, light settings) on 4 vCPUs (Intel Xeon).", "r²SCAN single point, 16 runs (spin-polarised): from 8 s (10 atoms, 160 k-points, light settings) to 43 s (20 atoms, 288 k-points) on 16 vCPUs, summing to 4.7 min.", "r²SCAN relaxation, 3 runs (spin-polarised, 6 steps): from 21 s (10 atoms, 225 k-points) to 38 s (20 atoms, 112 k-points) on 16 vCPUs (AMD EPYC), summing to 81 s.", "r²SCAN single point with band energies, 3 runs (20 atoms, 288 k-points, spin-polarised): from 38 s (bands at 37 k-points) to 2.7 min (bands at 322 k-points) on 16 vCPUs, summing to 4.0 min.", "Together these used 2.7 vCPU-hours."]}}